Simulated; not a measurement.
{"formula": "BiPO4", "space_group": "I4_1/amd", "property": "Bader charges", "method": {"name": "r²SCAN, with Bader's analysis of the density", "program": "our DFT code", "known_error": "In our tests on over 100 crystals, our DFT code's and VASP's mean charges of an element differed by 0.01 e in the median, and by about 0.3 e at most, in perchlorates, where our DFT code's match a calculation with all the electrons."}, "notes": ["A Bader charge is not an oxidation state: in a salt it's usually smaller, and in an alloy it also counts how the atoms share the space.", "Our own script averages the atoms' charges, and gives any maximum of the density on a bond between two like atoms of a non-metal or metalloid to those atoms.", "The values leave out spin–orbit coupling.", "The remaining notes are on the crystal's structure and ground state.", "With spin–orbit coupling a gap in r²SCAN is usually too narrow, so it needn't be nearer the real one than the gap without."], "caution": "The crystal's structure or ground state is in some doubt; see the notes after the results.", "structure": {"origin_choice": 2, "cell": {"a": 7.115, "c": 6.2}, "sites": [["Bi", "4a", 0, 0.75, 0.125], ["P", "4b", 0, 0.25, 0.375], ["O", "16h", 0, 0.0796, 0.2203]], "relaxed_in": "r²SCAN", "starting_structure": "a calculated one from the Alexandria database"}, "values": {"mean_charges_e": {"Bi": 2.19, "P": 3.86, "O": -1.51}, "mean_basin_volumes_Å3": {"Bi": 16.1, "P": 2.8, "O": 14.9}}, "ground_state": {"method": "r²SCAN", "program": "our DFT code", "energy_above_hull_meV_per_atom": 31, "magnetic_order": "none"}, "notes_on_the_results": {"notes": ["The remaining notes are on the crystal's structure and ground state.", "The crystal lies 31 meV per atom above another structure of this formula, one from the Materials Project in space group P2_1/c.", "Without spin–orbit coupling, a wide gap in r²SCAN of an oxide of Bi is typically within about 10% of the measured edge of absorption."]}, "run_times": {"this_property": ["Our DFT code, r²SCAN single point with Bader charges (12 atoms, 256 k-points): 27 s on 4 vCPUs (Intel Xeon)."]}}